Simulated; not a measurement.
{"formula": "Cu2ZnAl", "space_group": "Pmm2", "property": "electric field gradients and quadrupole couplings", "method": {"name": "r²SCAN", "program": "dft", "known_error": "In our tests on 74 crystals, 83 quadrupole couplings of various elements lay typically 10% from the measured ones, and within 25% four times in five, though small ones can be far off."}, "notes": ["The gradients are for atoms at rest. Vzz is the tensor's principal value of largest size. A coupling is the size of eQVzz/h, for the isotope's tabulated quadrupole moment Q (Stone, IAEA, INDC(NDS)-0833, 2021). A site's number counts its element's sites in the structure's order."], "caution": "Some of these results are doubtful; see the notes after them.", "structure": {"cell": {"a": 2.724, "b": 4.205, "c": 4.439}, "sites": [["Cu", "1a", 0, 0, 0], ["Cu", "1b", 0, 0.5, 0.3632], ["Zn", "1c", 0.5, 0, 0.491], ["Al", "1d", 0.5, 0.5, 0.8742]], "relaxed_in": "r²SCAN", "starting_structure": "a calculated one from the Alexandria database"}, "values": {"sites": {"Cu1": {"Vzz_1e21_V_per_m2": 0.55, "asymmetry": 0.12, "Vzz_axis": "along b", "isotope": "63Cu", "quadrupole_coupling_size_MHz": 2.94, "highest_NQR_line_MHz": 1.47}, "Cu2": {"Vzz_1e21_V_per_m2": 1.22, "asymmetry": 0.22, "Vzz_axis": "along c", "isotope": "63Cu", "quadrupole_coupling_size_MHz": 6.46, "highest_NQR_line_MHz": 3.26}, "Zn": {"Vzz_1e21_V_per_m2": 0.36, "asymmetry": 0.88, "isotope": "67Zn", "quadrupole_coupling_size_MHz": 1.07, "highest_NQR_line_MHz": 0.289}, "Al": {"Vzz_1e21_V_per_m2": 0.21, "asymmetry": 0.54, "isotope": "27Al", "quadrupole_coupling_size_MHz": 0.751, "highest_NQR_line_MHz": 0.214}}}, "ground_state": {"method": "r²SCAN", "program": "dft", "energy_above_hull_meV_per_atom": 13, "magnetic_order": "none"}, "notes_on_the_results": {"notes": ["By Löwdin's projections, Cu1's d orbitals hold 9.76 electrons, and dxy + dx²−y² − (dxz + dyz)/2 − dz² is +0.04, with z along the axis of Vzz; Cu2's d orbitals hold 9.76 electrons, and dxy + dx²−y² − (dxz + dyz)/2 − dz² is +0.03, with z along the axis of Vzz. These counts move charge from anions to cations, so they compare only between sites with like neighbours, and to about 0.03 electron. A positive imbalance makes Vzz more positive, but uneven p orbitals, which aren't counted, often outweigh it.", "At Zn and Al, a coarser mesh of k-points may change the gradient by up to a quarter, or by 0.04 × 10²¹ V/m² where it is small.", "Where the asymmetry is near 1, Vzz's sign and axis say little."]}, "run_times": {"this_property": ["r²SCAN single point with electric field gradients, 2 runs (4 atoms): 23 s (7,644 k-points) and 50 s (19,152 k-points) on 16 vCPUs (AMD EPYC).", "r²SCAN single point (4 atoms, 4,114 k-points): 46 s on 4 vCPUs (AMD EPYC).", "Together these used 23 vCPU-minutes."]}}